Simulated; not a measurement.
{"formula": "Cs5Au3F", "space_group": "I4/mcm", "property": "Bader charges", "method": {"name": "r²SCAN, with Bader's analysis of the density", "program": "our DFT code", "known_error": "In our tests on over 100 crystals, our DFT code's and VASP's mean charges of an element differed by 0.01 e in the median, and by about 0.3 e at most, in perchlorates, where our DFT code's match a calculation with all the electrons."}, "notes": ["Sites are numbered by element in the order of the structure's list, and are given only where an element's atoms differ by 0.05 e or more.", "A Bader charge is not an oxidation state: in a salt it's usually smaller, and in an alloy it also counts how the atoms share the space.", "Our own script averages the atoms' charges, and gives any maximum of the density on a bond between two like atoms of a non-metal or metalloid to those atoms.", "Electrons between the atoms, as in an electride, count as an atom's unless the density has a maximum there.", "The values leave out spin–orbit coupling."], "values": {"mean_charges_e": {"Cs": 0.73, "Au": -0.93, "F": -0.89}, "charges_of_unlike_sites_e": {"Cs1": 0.69, "Cs2": 0.74, "Au1": -1.04, "Au2": -0.87}, "mean_basin_volumes_Å3": {"Cs": 41.4, "Au": 48.0, "F": 20.3}}, "structure": {"cell": {"a": 9.215, "c": 17.484}, "sites": [["Cs", "4c", 0, 0, 0], ["Cs", "16l", 0.1657, 0.6657, 0.1487], ["Au", "4a", 0, 0, 0.25], ["Au", "8h", 0.389, 0.889, 0], ["F", "4b", 0, 0.5, 0.25]], "relaxed_in": "r²SCAN", "starting_structure": "a calculated one from the Alexandria database"}, "ground_state": {"method": "r²SCAN", "program": "our DFT code", "energy_above_hull_meV_per_atom": 26, "magnetic_order": "none"}, "run_times": {"this_property": ["Our DFT code, r²SCAN single point with Bader charges (18 atoms, 147 k-points): 9 s on 16 vCPUs (AMD EPYC)."]}}